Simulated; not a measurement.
{"formula": "Ti6IrPt5", "space_group": "C2/m", "property": "orbital make-up of the electronic states", "method": {"name": "r²SCAN, with Löwdin's projections of the states", "program": "our DFT code", "known_error": "In our tests on 61 crystals, our DFT code and VASP agreed within 0.05 eV on a centre and 1 point on a share nine times in ten, but another choice of orbitals often changes a share by 10 to 60% of itself, and typically moves a centre by 0.1 eV, or by 0.3 for an early metal's d and 0.7 for a metal's p."}, "notes": ["Our DFT code projects the states on free atoms' orbitals, made orthogonal by Löwdin's method, and our own script averages over energy, so counts and shares are approximate.", "A shell's centre is the mean energy of the middle 80% of its filled states, over all its element's atoms, and its marks are the means around their 10% and 90% points. Its count includes its share of the bonds, so a formally empty shell has one too.", "Energies are from the Fermi level, and states are counted down to −12 eV, or −17 for Ti 3d. A shell may have gaps between its marks, so its centre is a mean and needn't be a level. Weight in a distant band can pull a mark far out, and the centre too.", "Densities of states are of both spins, and are converged to about 5%, except beside narrow peaks and in dips. Those at the Fermi level are averaged over about 0.1 eV, so beside a steep edge they take in its tail.", "The rest of the states lies in shells that aren't named, such as most elements' outer s, or in no orbital, as between the atoms. Most metals' empty p shells aren't projected on, so their neighbours' counts and shares take in part of that weight.", "These states are calculated without spin–orbit coupling, which would split Ir 5d and Pt 5d.", "The remaining notes are on the crystal's structure and ground state.", "r²SCAN can give a metal moments that are too large, or that the real one lacks, and can choose the wrong order."], "structure": {"cell": {"a": 13.647, "b": 5.661, "c": 4.752, "beta": 92.55}, "sites": [["Ti", "4g", 0, 0.2471, 0], ["Ti", "8j", 0.164, 0.2482, 0.6661], ["Ir", "2c", 0, 0, 0.5], ["Pt", "2d", 0, 0.5, 0.5], ["Pt", "4i", 0.1683, 0, 0.169], ["Pt", "4i", 0.3328, 0, 0.8322]], "relaxed_in": "r²SCAN", "starting_structure": "a calculated one from the Alexandria database"}, "values": {"filled_shells": {"Ti 3d": {"electrons_per_atom": 2.9, "centre_eV": -2.2, "lower_mark_eV": -5.4, "upper_mark_eV": -0.3}, "Ir 5d": {"electrons_per_atom": 8.0, "centre_eV": -3.25, "lower_mark_eV": -5.3, "upper_mark_eV": -1.6}, "Pt 5d": {"electrons_per_atom": 8.9, "centre_eV": -4.22, "lower_mark_eV": -5.8, "upper_mark_eV": -2.3}}, "states_at_the_fermi_level_per_eV_per_atom": 0.58, "mean_states_per_eV_per_atom_in_ranges_from_the_fermi_level": {"−1.5 to 0 eV": 0.74, "−0.3 to 0 eV": 0.66, "0 to 0.3 eV": 0.6, "0 to 1.5 eV": 0.98}, "shares_at_the_fermi_level_percent": {"Ti 3d": 71, "Pt 5d": 13, "Ir 5d": 3, "the rest": 12}, "states_at_the_fermi_level_per_eV_per_atom_of_its_element": {"Ti 3d": 0.82, "Ir 5d": 0.24, "Pt 5d": 0.18}}, "ground_state": {"method": "r²SCAN", "program": "our DFT code", "energy_above_hull_meV_per_atom": 21, "magnetic_order": "antiferromagnetic"}, "notes_on_the_results": {"notes": ["Within 1.5 eV of the Fermi level the density of states, per eV and atom and averaged over about 0.1 eV, is highest (1.49) at +1.30 eV. Within 1.5 eV of the Fermi level it is lowest (0.57) at +0.05 eV."]}, "run_times": {"this_property": ["Our DFT code, r²SCAN single point with density of states (24 atoms, 7×7×7 k-mesh, 14×14×14 k-mesh for the density of states, spin-polarised): 14 min on 16 vCPUs (AMD EPYC)."]}}